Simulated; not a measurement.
{"fragment": "H", "formula": "H", "covered_by": "AlCl*, 5 in the cell, or 5.5 a nm²", "face": "CoAl(110)", "about": "Part of a network of reactions for the thermal atomic layer deposition of CoAl on itself. The slab was cut from the crystal at rev-vdW-DF2's lattice (a = 2.839 Å), and is 6.2 Å thick, with its lowest 50% of atoms held and Al and Co outermost. It's the face that NiAl and RhAl have lowest in rev-vdW-DF2, and its surface energy is 5% above that of CoAl's own lowest, (210), at the middle of the film's range of chemical potentials. In rev-vdW-DF2's tests of this slab with Cl, CO and an adatom, a finer k-mesh than the energies' moved an energy of adsorption by up to 0.02 eV (0.8%), a wider cell (where the site was the same) by 0.006 eV (0.3%), and more held layers by 0.04 eV (1.9%), where the percentages are of those energies' mean size. The clean slab has no moment in rev-vdW-DF2, but r²SCAN+rVV10 has a magnetic state that is 41 meV an atom lower, which isn't used.", "method": "Plane-wave PAW DFT in our DFT code. rev-vdW-DF2 made the structures and vibrations, from starts that learned potentials proposed, and r²SCAN+rVV10, optB88-vdW and RPBE are single points on those structures. optB88-vdW is close kin to rev-vdW-DF2, so their agreement shows little. RPBE has no dispersion, so it binds large fragments too weakly, to the slab and to each other. A star marks what is adsorbed. Energies are electronic, with no zero-point energy unless they say so. PET-MAD ran with D3 dispersion. The slab is Al32Co32, with its lowest 32 atoms held, in a cell of 0.91 nm² by 22.5 Å, with a dipole correction. Its k-mesh is 2×2 shifted for structures and 3×3 shifted for energies, which are extrapolated from a Gaussian smearing of 0.2 eV. Each energy had a search for lower electronic states. rev-vdW-DF2's also tested for a magnet, and the other methods have spin only where it found one. In a bond or a structure the slab's atoms are marked (s) and the layer's (l), and z is from the slab's highest atom under the layer alone. Atoms count as bonded within 1.22 times the sum of their covalent radii plus 0.1 Å, and hollows of different stacking aren't told apart. Wavenumbers are with the slab held still, so by the reduced mass the stretch of a bond to one of its atoms is too low, by up to about half where that atom is much the lighter. The layer is held still too, so the stretch of a heavy atom's bond to one of its light atoms can be several times too low. The layer's copies are spectators, and whatever the equation names is added to them. Every structure has that same count, which stay whole on the slab but are arranged anew, and its energy is taken against the layer alone, as its own search arranged it, which needn't be the lowest way. What is added can squeeze the spectators into the rest of a small cell, which can cost more than on a wide face at this coverage. Only a metal atom that is added, bare or in a complex, may bond to spectators, and not if one of its ligands is their like. Any other bond to one counts as another species, and so as another step. Whether such a layer would form, or last at a process's temperature, isn't tested here.", "the_layer_alone_in_rev-vdW-DF2": {"copies_by_their_bonds": {"Al to 2 Al and 2 Co": 5}, "contacts_of_bonding_length_between_copies": {"Al–Cl": 4, "Al–Al": 3}}, "known_errors": ["Against 9 binding energies of H, O and small molecules on Ru, Rh and Ir, derived from measurements, the mean absolute error was 0.33 eV (29% of the mean size) in rev-vdW-DF2, 0.49 (43%) in r²SCAN+rVV10, 0.33 (29%) in optB88-vdW and 0.29 (25%) in RPBE. In rev-vdW-DF2, all of them were too strong. RPBE's error is mostly that of NH₃ and two alkanes, which it binds too weakly or not at all. In rev-vdW-DF2, 7 differences between them of over 0.2 eV (0.61 on average) were 25% off, and 100% had the right sign. So rev-vdW-DF2 missed our pass mark (0.2 eV and 25%, with differences under 50% off and 85% right in sign). Trends between faces are barely tested. No measured case had a halogen, a precursor or a large ligand, or was on Mo or a compound.", "That check is of clean faces. Among spectators only two values were checked, water's binding among O on Ru and CO's barrier to burning among O on Rh (with 0.44 of a layer, against the measured 0.5), and the mean absolute error was 0.18 eV (20% of the mean size) in rev-vdW-DF2, 0.33 (37%) in r²SCAN+rVV10, 0.18 (21%) in optB88-vdW and 0.27 (30%) in RPBE. These are too few for a pass.", "A lower arrangement may exist. A fragment that is no step's reactant has seldom had such a start.", "Of 161 random states and tops on covered faces, a search twice as long from another seed found one lower by over 0.1 eV for 29 (18%), by 1.12 eV at most, and only a higher one for 25. It found one for 1 of the 2 that had none.", "In 14 random cases with no spin in the narrower cells, VASP's r²SCAN+rVV10 gave the saddles' heights over their two ends within 0.008 eV of this program's on average (1.0% of their mean size), and 0.04 eV at worst."], "search": "The learned potential PET-MAD relaxed 72 starts, and then 48 changes to the lowest. Some were set aside, as it bonded to a spectator (19 starts); a spectator broke up (3 starts). Another learned potential relaxed the lowest again. DFT relaxed 4 of the proposed structures.", "reaction": "0.5 H2(g) → H*", "its_energy_eV": {"covered": {"rev-vdW-DF2": -0.69, "r²SCAN+rVV10": -0.94, "optB88-vdW": -0.61, "RPBE": -0.64, "range": "0.33 eV, 46% of their mean size (0.33 eV without RPBE)", "signs": "agree"}, "clean": {"rev-vdW-DF2": -0.74, "r²SCAN+rVV10": -0.85, "optB88-vdW": -0.68, "RPBE": -0.6}}, "rise_from_the_clean_face_eV": {"rev-vdW-DF2": 0.05, "r²SCAN+rVV10": -0.09, "optB88-vdW": 0.07, "RPBE": -0.04, "range": "0.16 eV, of values near zero (0.16 eV without RPBE)", "signs": "differ"}, "in_rev-vdW-DF2": {"bonded": "H to 2 Co", "bonded_on_the_clean_face": "H to 2 Co", "bonds_to_the_slab_Å": {"H1–Co(s)": [1.7, 1.7]}, "bader_charge_e": -0.41, "work_function_eV": {"the_layer_alone": 4.91, "with_it": 4.85}, "wavenumbers_cm-1": "311 1015 1145", "to_the_nearest_spectators_Å": ["H1–Al(l) 4.22", "H1–Cl(l) 4.50", "H1–Al(l) 4.58"], "structure_Å": "H1 0.00 0.00 0.80; Co(s) 0.93 0.99 -0.23; Co(s) -0.62 -1.20 -0.23; Al(l) -3.38 2.32 1.81; Cl(l) 3.53 -0.87 3.45; Al(l) 3.68 -2.53 1.81"}, "run_times": ["a search for a fragment's layers with the learned potential PET-MAD (84 atoms): 1,362 s on 16 vCPUs (AMD EPYC).", "anneals by molecular dynamics, and relaxations with a learned potential, and not DFT (74 atoms): 92 s on one shared H100.", "relaxations with a learned potential, and not DFT, 2 runs (74 to 75 atoms): 1 s each on one shared H100.", "rev-vdW-DF2 relaxation of a slab in our DFT code, 9 runs (74 to 75 atoms): 33 to 105 s each on 16 vCPUs (AMD EPYC, Intel Xeon).", "rev-vdW-DF2 single point on a slab in our DFT code, with a search for lower electronic states, 3 runs (74 to 75 atoms): 18 to 1,300 s each on 16 vCPUs (AMD EPYC, Intel Xeon).", "a search for a fragment's poses with the learned potential PET-MAD (65 atoms): 48 s on 16 vCPUs (AMD EPYC).", "a search for a fragment's poses among spectators with the learned potential PET-MAD (75 atoms): 254 s on 16 vCPUs (AMD EPYC).", "r²SCAN+rVV10 single point on a slab in our DFT code, with a search for lower electronic states, 2 runs (74 to 75 atoms): 101 to 123 s each on 16 vCPUs (AMD EPYC).", "optB88-vdW single point on a slab in our DFT code, with a search for lower electronic states, 2 runs (74 to 75 atoms): 31 to 37 s each on 16 vCPUs (AMD EPYC).", "RPBE single point on a slab in our DFT code, with a search for lower electronic states, 2 runs (74 to 75 atoms): 28 to 32 s each on 16 vCPUs (AMD EPYC, Intel Xeon).", "rev-vdW-DF2 force constants of an adsorbate by finite differences in our DFT code (75 atoms): 142 s on 16 vCPUs (Intel Xeon)."]}